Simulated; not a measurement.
{"formula": "Cs2Zn3O4", "space_group": "Ibam", "property": "refractive index and optical absorption", "method": {"name": "r²SCAN by independent particles, moved to HSE06's gap, without excitons, local fields, phonons or spin–orbit coupling", "program": "dft", "known_error": "In our tests on 54 crystals with direct gaps over 1.2 eV, it missed the refractive index measured below the gap by 3% on average, while Abbe numbers were about a quarter too high, and absorption near the edge was often only half the measured."}, "notes": ["The onsets share the error of HSE06's gap. In our tests on 31 oxides and halides of Zn, Cd, Ga, In, Ge, Sn or Sb, HSE06's gap was nearly always narrower than the measured one, by 0.55 eV on average.", "The remaining notes are on the crystal's structure and ground state.", "The gap in r²SCAN is typically 20 to 30% too narrow, by our tests."], "structure": {"cell": {"a": 5.231, "b": 9.681, "c": 12.172}, "sites": [["Cs", "8j", 0.2495, 0.3778, 0], ["Zn", "4a", 0, 0, 0.25], ["Zn", "8g", 0, 0.2913, 0.25], ["O", "16k", 0.2094, 0.1389, 0.1681]], "relaxed_in": "r²SCAN", "starting_structure": "a calculated one from the Open Quantum Materials Database"}, "values": {"refractive_index_at_long_wavelengths": 1.87, "electronic_permittivity": 3.49, "refractive_index_at_589_nm": 1.91, "refractive_index_at_589_nm_by_polarisation": {"along a": 1.93, "along b": 1.91, "along c": 1.89}, "birefringence_at_long_wavelengths": 0.039, "birefringence_at_589_nm": 0.043, "abbe_number": 28, "onset_of_direct_absorption_at_1_per_μm_eV": 3.75, "onset_above_band_gap_eV": 0.03, "onset_of_direct_absorption_at_10_per_μm_eV": 4.82, "direct_absorption_at_589_nm_per_μm": 0, "efficiency_of_an_ideal_solar_cell_0.5_μm_thick_by_direct_absorption_percent": 0.4}, "ground_state": {"method": "r²SCAN", "program": "dft", "energy_above_hull_meV_per_atom": 0, "magnetic_order": "none"}, "notes_on_the_results": {"notes": ["Every transition is moved up by 1.05 eV, which makes the least direct gap 3.72 eV, as in HSE06. That is also its band gap.", "The transition across r²SCAN's least direct gap, at Γ, is allowed: its Kane energy 2|p|²/m is 2.30 eV, as a mean over polarisations (0.00 along a, 3.7 along b and 3.2 along c). That is summed over the 2 transitions within about 0.03 eV of the lowest.", "Some polarisation reaches 1 per μm at 3.73 eV, and at 3.98 eV all of them do, a spread of 0.26 eV. By axis, it is first reached at 3.98 eV along a, 3.73 eV along b and 3.75 eV along c.", "Up to 11 eV, the mean ε₂, smoothed by 0.1 eV, has a peak of 2.8 at 9.6 eV."]}, "run_times": {"this_property": ["HSE06 single point with band energies (18 atoms, 45 k-points, bands at 5 k-points): 24 s on 16 vCPUs (Intel Xeon 6975P-C).", "r²SCAN single point with independent-particle optics (18 atoms, 72 k-points, 36-point k-mesh for the optics, 141 bands, k·p interpolation between the k-points): 59 s on 4 vCPUs (AMD EPYC).", "r²SCAN single point with independent-particle optics (18 atoms, 72 k-points, 1 k-point for the optics, 31 empty bands): 19 s on 4 vCPUs (AMD EPYC).", "Together these used 12 vCPU-minutes."]}}